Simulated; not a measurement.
{"title": "NH₂* → NH* + H*, at two neighbouring top atoms (C–NH₂ and bare C) on otherwise H-covered 4H-SiC(000-1)", "sort": "decomposition of an adsorbed fragment", "process": "epitaxy on 4H-SiC from the vapour, or its doping, pretreatment or contamination", "equation": "NH₂* → NH* + H*", "surface": "H-covered 4H-SiC(000-1): the face that ends in C. Each dangling bond bears H, except at the reacting site. The site is two neighbouring top atoms (C and C), of which the first bears NH₂ and the second nothing. What it costs to uncover a site isn't counted. In the equation, * marks a group on the surface.", "series": [{"series": "decomposition of an adsorbed fragment, as the reaction changes (crystal: 4H-SiC; face: (000-1); cover of the other sites: H; site: two neighbouring top atoms; other atom's group: nothing)", "what_changes": "the reaction", "here": "NH₂* → NH* + H*, at two neighbouring top atoms (C–NH₂ and bare C)"}, {"series": "decomposition of an adsorbed fragment, as the face changes (reaction: NH₂* → NH* + H*; crystal: 4H-SiC; cover of the other sites: H; other atom's group: nothing)", "what_changes": "the face", "here": "(000-1), at two neighbouring top atoms (C–NH₂ and bare C)"}], "method": {"slab": "The slab has 8 atomic layers, and was built at the bulk's r²SCAN+rVV10 lattice constants. Its lowest two layers are held, as is the underside's ending of H. The top's reconstruction and cover were chosen, and weren't tested against others. For this record DFT relaxed all but the 36 held atoms of the slab's 121 (Si₄₈C₄₈H₂₄N), in a periodic cell of 10.65 by 10.65 Å at 120° (0.98 nm²) that is 25 Å high.", "dft": "Plane-wave PAW DFT in our DFT code, with a cutoff of 510 eV (around which the plane waves fade out), a 2×2 mesh of k-points shifted from Γ by 0.5 and 0.5 of a step, Gaussian smearing of 0.02 eV and a dipole correction. Structures were converged on r²SCAN+rVV10's own forces, to 0.03 eV/Å unless a doubt says otherwise, by our optimiser, in which a learned potential only chooses the next point. Each energy is then a single point with a search for lower electronic states, magnetic ones included. The values in HSE06-D3(BJ), rev-vdW-DF2 and RPBE are such single points on r²SCAN+rVV10's structures, and not those methods' own minima or saddles. RPBE has no dispersion term, so can put a state that dispersion binds, as it does a large adsorbed molecule, far too high.", "search": "Paths were searched with the potential PET-MAD (PET-MAD-S 1.6, learned from r²SCAN without spin), with D3(BJ) added. From 1 choice of reacting atoms it relaxed 95 poses with the bonds half made, tried to climb from 1 of them to saddles, and drove the bonds from 10 other starts, and found 11 paths, repeats included. One of the lowest paths was then tried in DFT. Each saddle has a negative curvature in DFT, and was followed down on both sides. A lower path, or another reaction altogether, may exist.", "clusters": "A value “on a cluster” is the slab's in HSE06-D3(BJ), plus the named method's less HSE06-D3(BJ)'s on C2H12NSi3, which is cut from each structure around the reacting atoms, with H on its 10 cut bonds. A gas is its own cluster. Those runs are our DFT code's, all-electron and scalar-relativistic, with the functionals in x2c-TZVPPall with added diffuse functions, and with no counterpoise correction. CCSD(T) is on restricted Hartree–Fock orbitals, with a frozen core and frozen natural orbitals, in x2c-TZVPPall, and MP2 adds the step to x2c-QZVPPall with diffuse functions, without extrapolating. Whatever the cluster leaves out, such as most of a molecule's binding by dispersion, stays the hybrid's. As a test of the cut, the change from r²SCAN+rVV10 to HSE06-D3(BJ) in the barrier differs by 0.01 eV between cluster and slab, or 0% of that value.", "zero_point_terms": "They are harmonic, from the vibrations of 8 atoms at and around the reacting bonds, with all the others held. Each is for r²SCAN+rVV10's own states, and needn't suit a method whose value is between others.", "warnings": "The optimiser's points go through the program's interface for dynamics, which can warn of a trajectory's energy whenever the search jumps to an unrelated structure. A real change of electronic state at a given structure shows against its single point, and is then listed as a doubt."}, "known_errors": ["This sort of step missed our check against measurements. Against a barrier that we estimated from the measured lifetime of SiH₃ on Si(001) and an assumed prefactor, with zero-point terms added and the lowest of our mechanisms, r²SCAN+rVV10 was 0.34 eV too low (36% of its size). On the same structures the error was 0.34 eV (37%) in HSE06-D3(BJ), 0.53 eV (56%) in rev-vdW-DF2, 0.40 eV (43%) in RPBE.", "In 94 random steps of this kind, a second search with two to four times the tries found a path more than 0.1 eV lower, or one with no barrier, in 6, where barriers averaged 1.0 eV. Six slower ones hadn't ended, and neither search can find a mechanism that wasn't among its routes.", "On our structures, mostly of non-metals, VASP's single points repeated 133 of r²SCAN+rVV10's barriers to 0.008 eV on average (1% of their mean size), and 159 reaction energies to 0.012 eV (1%). A finer k-mesh moved such values by under 0.01 eV on average (under 1%), and by 0.17 eV at most.", "Energies are electronic ones, extrapolated to no smearing, with no zero-point, thermal or entropy terms and no spin–orbit coupling. They hold for this slab and coverage, and the slab's size wasn't varied for this case."], "reacting_bonds": {"site_and_mechanism": "the group's H moves to a surface C atom that is two bonds from its site", "bonds_to_form": ["H120–C1"], "bonds_to_break": ["N119–H120"]}, "outcome": "One saddle was found on the path.", "values": [{"quantity": "barrier", "definition": "The energy of the saddle less that of the surface before the step.", "eV": {"r²SCAN+rVV10": 1.18, "CCSD(T) on a cluster": 1.44, "HSE06-D3(BJ)": 1.28, "rev-vdW-DF2": 1.01, "RPBE": 1.05, "ωB97M-V on a cluster": 1.46}, "agreement": "The slab's 3 methods with dispersion span 0.27 eV, or 23% of r²SCAN+rVV10's value.", "zero_point_term_to_add_eV": {"r²SCAN+rVV10": -0.17}}, {"quantity": "reverse barrier", "definition": "The energy of the saddle less that of the path's end.", "eV": {"r²SCAN+rVV10": 1.55, "CCSD(T) on a cluster": 1.78, "HSE06-D3(BJ)": 1.63, "rev-vdW-DF2": 1.37, "RPBE": 1.43, "ωB97M-V on a cluster": 1.82}, "agreement": "The slab's 3 methods with dispersion span 0.26 eV, or 17% of r²SCAN+rVV10's value.", "zero_point_term_to_add_eV": {"r²SCAN+rVV10": -0.09}}, {"quantity": "reaction energy", "definition": "The energy of the path's end less that of the surface before the step. It's negative where the step releases energy. The product is the minimum in which this path ends, and may not be the lowest.", "eV": {"r²SCAN+rVV10": -0.37, "CCSD(T) on a cluster": -0.34, "HSE06-D3(BJ)": -0.35, "rev-vdW-DF2": -0.36, "RPBE": -0.38, "ωB97M-V on a cluster": -0.36}, "agreement": "The slab's 3 methods with dispersion agree on the sign, and span 0.02 eV, or 5% of r²SCAN+rVV10's value. RPBE, without dispersion, has the same sign as r²SCAN+rVV10.", "zero_point_term_to_add_eV": {"r²SCAN+rVV10": -0.08}}], "rate_constants": {"about": "log₁₀ of rates in s⁻¹ over one saddle at one site, by harmonic transition-state theory. Each takes its method's energies, and r²SCAN+rVV10's quantum vibrations of the atoms that the zero-point terms cover, with those under 50 cm⁻¹ raised to that. The spread is that of the methods with dispersion. It isn't the whole error, since tunnelling, other paths, anharmonic motion and the other atoms' entropy are left out. None is given where a barrier is too low for the theory, or from a molecule that the method binds by under 3kT. They haven't been checked against measurements, and aren't rates of growth or etching.", "tables": [{"of": "From the surface before the step over the saddle.", "rates": [{"celsius": 1100, "log10_per_second": {"r²SCAN+rVV10": 9.0, "CCSD(T) on a cluster": 8.1, "HSE06-D3(BJ)": 8.7, "rev-vdW-DF2": 9.7, "RPBE": 9.5, "ωB97M-V on a cluster": 8.0}, "spread_in_decades": 1.7}, {"celsius": 1350, "log10_per_second": {"r²SCAN+rVV10": 9.7, "CCSD(T) on a cluster": 8.9, "HSE06-D3(BJ)": 9.4, "rev-vdW-DF2": 10.2, "RPBE": 10.1, "ωB97M-V on a cluster": 8.8}, "spread_in_decades": 1.4}, {"celsius": 1600, "log10_per_second": {"r²SCAN+rVV10": 10.1, "CCSD(T) on a cluster": 9.4, "HSE06-D3(BJ)": 9.9, "rev-vdW-DF2": 10.6, "RPBE": 10.5, "ωB97M-V on a cluster": 9.4}, "spread_in_decades": 1.2}]}, {"of": "Backwards from the path's end over the saddle.", "rates": [{"celsius": 1100, "log10_per_second": {"r²SCAN+rVV10": 7.2, "CCSD(T) on a cluster": 6.3, "HSE06-D3(BJ)": 6.9, "rev-vdW-DF2": 7.8, "RPBE": 7.6, "ωB97M-V on a cluster": 6.2}, "spread_in_decades": 1.6}, {"celsius": 1350, "log10_per_second": {"r²SCAN+rVV10": 8.0, "CCSD(T) on a cluster": 7.3, "HSE06-D3(BJ)": 7.8, "rev-vdW-DF2": 8.6, "RPBE": 8.4, "ωB97M-V on a cluster": 7.2}, "spread_in_decades": 1.4}, {"celsius": 1600, "log10_per_second": {"r²SCAN+rVV10": 8.6, "CCSD(T) on a cluster": 8.0, "HSE06-D3(BJ)": 8.4, "rev-vdW-DF2": 9.1, "RPBE": 9.0, "ωB97M-V on a cluster": 7.9}, "spread_in_decades": 1.2}]}]}, "states": {"about": "All of these are r²SCAN+rVV10's, unless a key names another method. An atom's number is its place in the cell, and a bonded neighbour is any atom within about 1.3 times the sum of the covalent radii, which at a saddle can be a mere contact. Energies count from the surface before the step, with any arriving gas far away. An imaginary wavenumber is from DFT's curvature along a direction that the optimiser's model gave, so its size is a lower limit. Stiff vibrations are the harmonic ones above 1300 cm⁻¹, of the atoms around the reacting bonds alone. Atoms' moments are Hirshfeld's. A slab's gap and edges are those of the whole thin slab at its k-points, surface states and underside included, so they aren't the material's own. Those points omit Γ, so they can overstate even the slab's gap, and serve only to compare states. The dipole is the whole cell's, and is positive where its positive end is on top.", "in_order": [{"state": "the surface before the step", "is": "a minimum", "energy_eV": 0.0, "lengths_Å": {"H120–C1": 2.99, "N119–H120": 1.02}, "stiff_vibrations_per_cm": [1633, 3423, 3497], "bonded_neighbours_Å": {"C1": "Si13 1.84, Si23 1.84, Si16 1.85", "N119": "H121 1.02, H120 1.02, C6 1.50", "H120": "N119 1.02"}, "bader_charges_e": {"C1": -2.31, "N119": -1.02, "H120": 0.34}, "moments_muB": {"cell": 1.0, "C1": 0.59}, "gap_eV": {"r²SCAN+rVV10": 1.24, "HSE06-D3(BJ)": 1.9}, "band_edges_from_the_vacuum_eV": {"r²SCAN+rVV10": {"highest_filled": -4.38, "lowest_empty": -3.14}, "HSE06-D3(BJ)": {"highest_filled": -4.76, "lowest_empty": -2.86}}, "dipole_e_Å": 0.99}, {"state": "the path's start", "is": "a minimum", "energy_eV": 0.0, "lengths_Å": {"H120–C1": 3.01, "N119–H120": 1.02}}, {"state": "the saddle", "is": "a saddle", "energy_eV": 1.18, "lengths_Å": {"H120–C1": 1.48, "N119–H120": 1.34}, "angles_deg": {"N119–H120–C1": 144}, "imaginary_wavenumber_per_cm": 1846, "stiff_vibrations_per_cm": [1340, 1511, 3381], "bonded_neighbours_Å": {"C1": "Si16 1.84, Si13 1.86, Si23 1.88", "N119": "H121 1.02, H120 1.34, C6 1.45", "H120": "N119 1.34"}, "bader_charges_e": {"C1": -2.44, "N119": -0.93, "H120": 0.31}, "moments_muB": {"cell": 1.0, "N119": 0.37, "C1": 0.23}, "gap_eV": {"r²SCAN+rVV10": 0.88, "HSE06-D3(BJ)": 1.53}, "dipole_e_Å": 0.96}, {"state": "the path's end", "is": "a minimum", "energy_eV": -0.37, "lengths_Å": {"H120–C1": 1.1, "N119–H120": 3.09}, "stiff_vibrations_per_cm": [2997, 3306], "bonded_neighbours_Å": {"C1": "H120 1.10, Si16 1.87, Si13 1.87, Si23 1.87", "N119": "H121 1.03, C6 1.42", "H120": "C1 1.10"}, "bader_charges_e": {"C1": -2.2, "N119": -0.84, "H120": 0.01}, "moments_muB": {"cell": 1.0, "N119": 0.65}, "gap_eV": {"r²SCAN+rVV10": 1.79, "HSE06-D3(BJ)": 2.59}, "dipole_e_Å": 0.87}]}, "structures": {"about": "Positions in Å of the reacting groups and the atoms that hold them, with the vacuum along +z. The slab is periodic in its plane, so two bonded atoms may be printed a cell apart. The minima and saddles are r²SCAN+rVV10's.", "the path's start": "C1 3.55 0.01 15.49; C6 3.55 3.08 15.68; Si13 1.76 0.00 15.06; Si16 4.45 1.55 15.03; Si23 4.44 -1.55 15.05; N119 3.50 3.10 17.18; H120 3.16 2.20 17.52; H121 4.45 3.19 17.55", "the saddle": "C1 3.55 0.09 15.64; C6 3.53 3.00 15.68; Si13 1.78 0.02 15.06; Si16 4.47 1.51 14.91; Si23 4.42 -1.49 15.12; N119 3.48 2.40 17.01; H120 3.44 1.09 16.73; H121 4.35 2.58 17.51", "the path's end": "C1 3.55 0.01 15.64; C6 3.53 3.07 15.70; Si13 1.78 0.01 15.05; Si16 4.45 1.53 15.03; Si23 4.44 -1.53 15.05; N119 3.49 3.09 17.12; H120 3.55 0.03 16.74; H121 4.46 3.01 17.47"}, "run_times": ["relaxations with the learned potential PET-MAD and D3(BJ) (121 atoms): 30 s on 8 vCPUs (AMD EPYC).", "search for the step's paths with the learned potential PET-MAD and D3(BJ) (121 atoms): 501 s on 16 vCPUs (AMD EPYC).", "r²SCAN+rVV10 relaxation in our DFT code, with the learned potential PET-MAD choosing the steps (121 atoms): 186 s on 16 vCPUs (Intel Xeon).", "r²SCAN+rVV10 single point in our DFT code, with a search for lower electronic states, 4 runs (121 atoms): 87 to 618 s each on 16 vCPUs (AMD EPYC, Intel Xeon).", "r²SCAN+rVV10 search for saddles and their ends in our DFT code, with the learned potential PET-MAD choosing the steps (121 atoms): 788 s on 16 vCPUs (AMD EPYC).", "rev-vdW-DF2 single point in our DFT code, with a search for lower electronic states (121 atoms): 190 s on 16 vCPUs (Intel Xeon).", "RPBE single point in our DFT code, with a search for lower electronic states (121 atoms): 76 s on 16 vCPUs (AMD EPYC).", "HSE06-D3(BJ) single point in our DFT code, with a search for lower electronic states (121 atoms): 20 s on one H100.", "rev-vdW-DF2 single points on 2 structures in our DFT code, with a search for lower electronic states (121 atoms): 446 s on 16 vCPUs (Intel Xeon).", "RPBE single points on 2 structures in our DFT code, with a search for lower electronic states (121 atoms): 582 s on 16 vCPUs (Intel Xeon).", "HSE06-D3(BJ) single points on 2 structures in our DFT code, with a search for lower electronic states (121 atoms): 55 s on one H100.", "r²SCAN+rVV10 force constants by finite differences in our DFT code, 3 runs (121 atoms): 634 to 856 s each on 16 vCPUs (AMD EPYC, Intel Xeon).", "single points of a molecule or a capped cluster in HSE06-D3(BJ), ωB97M-V, r²SCAN+rVV10, in a triple-zeta basis, in our DFT code, 3 runs (18 atoms): 24 to 45 s each on 8 vCPUs (AMD EPYC).", "CCSD(T) of a molecule or a capped cluster in a triple-zeta basis, with MP2 in a quadruple-zeta one, in our DFT code, 3 runs (18 atoms): 125 to 234 s each on 16 vCPUs (AMD EPYC, Intel Xeon, Intel Xeon 6975P-C)."]}